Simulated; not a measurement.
{"formula": "ZrCr3Ge2", "space_group": "P6_3/mmc", "property": "Bader charges", "method": {"name": "r²SCAN, with Bader's analysis of the density", "program": "our DFT code", "known_error": "In our tests on over 100 crystals, our DFT code's and VASP's mean charges of an element differed by 0.01 e in the median, and by about 0.3 e at most, in perchlorates, where our DFT code's match a calculation with all the electrons."}, "notes": ["A Bader charge is not an oxidation state: in a salt it's usually smaller, and in an alloy it also counts how the atoms share the space.", "Our own script averages the atoms' charges, and gives any maximum of the density on a bond between two like atoms of a non-metal or metalloid to those atoms.", "Electrons between the atoms, as in an electride, count as an atom's unless the density has a maximum there.", "The remaining notes are on the crystal's structure and ground state.", "r²SCAN puts the magnetic metals Cr, Fe and Co too low in energy beside many of their compounds, so one that has been made can seem unstable, most of all where that element is among its competing phases.", "r²SCAN can give a metal moments that are too large, or that the real one lacks, and can choose the wrong order.", "r²SCAN's large moments on Cr made several metals' volumes over 5% too large in our tests."], "values": {"mean_charges_e": {"Zr": 1.52, "Cr": 0.33, "Ge": -1.26}, "mean_basin_volumes_Å3": {"Zr": 15.4, "Cr": 12.5, "Ge": 20.5}}, "structure": {"cell": {"a": 4.112, "c": 12.822}, "sites": [["Zr", "2b", 0, 0, 0.25], ["Cr", "2a", 0, 0, 0], ["Cr", "4f", "1/3", "2/3", 0.0707], ["Ge", "4f", "1/3", "2/3", 0.6301]], "relaxed_in": "r²SCAN", "starting_structure": "a guess, made by putting other elements into a known structure and scaling its cell"}, "ground_state": {"method": "r²SCAN", "program": "our DFT code", "energy_above_hull_meV_per_atom": 91, "magnetic_order": "ferrimagnetic"}, "run_times": {"this_property": ["Our DFT code, r²SCAN single point with Bader charges (12 atoms, 576 k-points, spin-polarised): 32 s on 16 vCPUs (AMD EPYC)."]}}